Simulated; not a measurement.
{"formula": "Cu2AuCl6", "space_group": "C2/c", "property": "electric field gradients and quadrupole couplings", "method": {"name": "r²SCAN+U+rVV10 (U = 3 eV on Cu)", "program": "dft", "known_error": "These runs use the DFT code's usual PAW data, as the ground state did."}, "notes": ["The gradients are for atoms at rest. Vzz is the tensor's principal value of largest size. A coupling is the size of eQVzz/h, for the isotope's tabulated quadrupole moment Q (Stone, IAEA, INDC(NDS)-0833, 2021). A site's number counts its element's sites in the structure's order.", "Spin–orbit coupling is left out, which can move the gradients at and beside Au. In our tests it moved some heavy elements' by next to nothing, and Bi's in Bi₂Se₃ by over half.", "The gradients are those of the magnetic state, whose order, uneven filling of the orbitals or slight distortion can give a site a gradient or an asymmetry that the structure's symmetry forbids. Where it makes a site's atoms differ, the largest is given. An NQR line leaves out the hyperfine field of that order, which would split it.", "The remaining notes are on the crystal's structure and ground state.", "r²SCAN+U+rVV10 can choose the wrong magnetic order, or give one to a crystal that really has none."], "caution": "Some of these results are doubtful; see the notes after them.", "values": {"sites": {"Cu": {"Vzz_1e21_V_per_m2": 4.13, "asymmetry": 0.68, "isotope": "63Cu", "quadrupole_coupling_size_MHz": 22.0, "highest_NQR_line_MHz": 11.8}, "Au": {"Vzz_1e21_V_per_m2": -2.98, "asymmetry": 0.23, "Vzz_axis": "at 88° to its shortest bond (to Cl)", "isotope": "197Au", "quadrupole_coupling_size_MHz": 39.4, "highest_NQR_line_MHz": 19.9}, "Cl1": {"Vzz_1e21_V_per_m2": 26.0, "asymmetry": 0.39, "isotope": "35Cl", "quadrupole_coupling_size_MHz": 51.4, "highest_NQR_line_MHz": 26.3}, "Cl2": {"Vzz_1e21_V_per_m2": 27.0, "asymmetry": 0.38, "isotope": "35Cl", "quadrupole_coupling_size_MHz": 53.4, "highest_NQR_line_MHz": 27.3}, "Cl3": {"Vzz_1e21_V_per_m2": -11.8, "asymmetry": 0.54, "isotope": "35Cl", "quadrupole_coupling_size_MHz": 23.3, "highest_NQR_line_MHz": 12.2}}}, "structure": {"cell": {"a": 11.442, "b": 10.142, "c": 7.063, "beta": 90.89}, "sites": [["Cu", "8f", 0.1689, 0.0326, 0.1728], ["Au", "4e", 0, 0.3797, 0.25], ["Cl", "8f", 0.1261, 0.4543, 0.8508], ["Cl", "8f", 0.1272, 0.2218, 0.3676], ["Cl", "8f", 0.1282, 0.1165, 0.8902]], "relaxed_in": "r²SCAN+U+rVV10 (U = 3 eV on Cu)", "starting_structure": "a calculated one from the Alexandria database"}, "ground_state": {"method": "r²SCAN+U+rVV10", "program": "dft", "energy_above_hull_meV_per_atom": 68, "magnetic_order": "ferromagnetic", "kind_of_order_is_decided_in_this_method": false}, "notes_on_the_results": {"notes": ["By Löwdin's projections in the DFT code, Au's d orbitals hold 9.27 electrons, and dxy + dx²−y² − (dxz + dyz)/2 − dz² is −0.58, with z along the axis of Vzz. These counts move charge from anions to cations, so they compare only between sites with like neighbours, and to about 0.03 electron. A positive imbalance makes Vzz more positive, but uneven p orbitals, which aren't counted, often outweigh it.", "The gradient at Au is less sure than the known error says. Those of linear gold(I) were 11 to 38% too small, and those of square-planar gold(III) up to 1.9 mm/s off, most of all where the measured one is near zero.", "At Cu, Cl1, Cl2 and Cl3, a coarser mesh of k-points may change the gradient by up to a quarter, or by 0.04 × 10²¹ V/m² where it is small.", "The remaining notes are on the crystal's structure and ground state.", "The magnetic order is undecided, since the lowest states are too close to rank with confidence.", "The electrons with a U may settle in several states, and this is the lowest that a search found in this cell.", "The crystal comes out as a metal with its U, which suits insulators: a U favours moments, and an order of charges or orbitals that would open a gap can be missed."]}, "run_times": {"this_property": ["r²SCAN+U+rVV10 single point with electric field gradients (18 atoms, 490 k-points, spin-polarised): 2.2 min on 16 vCPUs (Intel Xeon).", "r²SCAN+U+rVV10 single point with electric field gradients on a coarser k-mesh as a check (18 atoms, 240 k-points, spin-polarised): 1.7 min on 16 vCPUs (Intel Xeon).", "r²SCAN+U+rVV10 single point (18 atoms, 256 k-points, spin-polarised): 2.7 min on 16 vCPUs (Intel Xeon).", "Together these used 1.8 vCPU-hours."]}}